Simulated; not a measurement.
{"formula": "HfSi2O6", "space_group": "C2/c", "property": "Seebeck coefficient against doping and temperature", "of": {"carriers": "holes"}, "method": {"name": "Boltzmann equation at a constant relaxation time, on r²SCAN's bands with spin–orbit coupling", "program": "The DFT code and BoltzTraP2 26.3.1", "known_error": "In our only tests with gaps over 1 eV in r²SCAN, on three oxides and TiCoSb, whose gaps reach 2.2 eV, it fell short of all 14 measured coefficients, typically by a third."}, "notes": ["BoltzTraP2 interpolated the bands from 215 k-points that symmetry leaves distinct, and misses further points near the edges by about 1 meV.", "Each mass is that of one parabolic band with as many holes and the same conductivity or Seebeck coefficient.", "While one sign of carrier conducts, the coefficient depends on how the relaxation time changes with energy, and not on its length. The second set of values has scattering in proportion to the density of states, which in doped crystals missed measurements by more, nearly always falling short, and sometimes had the wrong sign.", "Doping only moves the Fermi level in the static crystal's bands, which is crude at 10²¹ per cm³. Phonon drag and polarons are left out, and whether the crystal can be so doped or so heated isn't calculated.", "The remaining notes are on the crystal's structure and ground state.", "The gap in r²SCAN is typically 20 to 30% too narrow, by our tests."], "caution": "Some of these results are doubtful; see the notes after them.", "structure": {"cell": {"a": 9.849, "b": 9.137, "c": 5.371, "beta": 109.33}, "sites": [["Hf", "4e", 0, 0.115, 0.25], ["Si", "8f", 0.2007, 0.4198, 0.2427], ["O", "8f", 0.1218, 0.0649, 0.6413], ["O", "8f", 0.1443, 0.2534, 0.212], ["O", "8f", 0.1441, 0.4996, 0.9589]], "relaxed_in": "r²SCAN", "starting_structure": "a calculated one from the Alexandria database"}, "values": {"net_doping_per_cm3": [1e+18, 1e+19, 1e+20, 1e+21], "seebeck_coefficient_microvolt_per_K": {"300 K": [711, 513, 316, 135], "600 K": [791, 593, 395, 202], "900 K": [829, 630, 432, 235]}, "seebeck_coefficient_with_scattering_by_density_of_states_microvolt_per_K": {"300 K": [667, 469, 272, 87], "600 K": [751, 553, 355, 166], "900 K": [798, 600, 402, 207]}, "seebeck_coefficient_by_axis_microvolt_per_K": {"best conducting": {"300 K": [727, 529, 332, 150], "600 K": [801, 603, 404, 209], "900 K": [829, 631, 432, 233]}, "second": {"300 K": [682, 484, 285, 95], "600 K": [756, 558, 360, 168], "900 K": [807, 609, 411, 218]}, "third": {"300 K": [741, 543, 349, 186], "600 K": [868, 670, 472, 281], "900 K": [917, 719, 521, 323]}}, "conductivity_over_relaxation_time_1e18_per_ohm_m_s": {"300 K": [0.0078, 0.078, 0.77, 6.6], "600 K": [0.0057, 0.057, 0.57, 5.2], "900 K": [0.0045, 0.045, 0.45, 4.3]}, "conductivity_over_relaxation_time_by_axis_1e18_per_ohm_m_s": {"best conducting": {"300 K": [0.015, 0.15, 1.5, 14], "600 K": [0.012, 0.12, 1.2, 11], "900 K": [0.0098, 0.097, 0.97, 9.2]}, "second": {"300 K": [0.0083, 0.083, 0.81, 5.8], "600 K": [0.0046, 0.046, 0.45, 3.7], "900 K": [0.0032, 0.032, 0.31, 2.8]}, "third": {"300 K": [0.00053, 0.0053, 0.053, 0.51], "600 K": [0.00061, 0.0061, 0.061, 0.63], "900 K": [0.00072, 0.0072, 0.072, 0.74]}}, "fermi_level_below_the_valence_band_top_eV": {"300 K": [-0.16, -0.1, -0.04, 0.04], "600 K": [-0.37, -0.25, -0.13, 0.0], "900 K": [-0.6, -0.43, -0.25, -0.06]}, "conductivity_mass_in_electron_masses": {"300 K": [3.6, 3.6, 3.7, 4.3], "600 K": [4.9, 4.9, 5.0, 5.4], "900 K": [6.2, 6.2, 6.2, 6.6]}, "seebeck_mass_in_electron_masses": {"300 K": [5.4, 5.4, 5.4, 5.3], "600 K": [5.0, 5.0, 5.0, 4.9], "900 K": [4.5, 4.5, 4.5, 4.3]}, "highest_power_factor_over_relaxation_time_1e10_W_per_m_K2_s": {"300 K": 12, "600 K": 21, "900 K": 24}, "doping_at_that_power_factor_per_cm3": {"300 K": 7e+20, "600 K": 1e+21, "900 K": 1e+21}, "seebeck_coefficient_at_that_power_factor_microvolt_per_K": {"300 K": 164, "600 K": 202, "900 K": 235}, "gap_of_these_bands_eV": 6.19}, "ground_state": {"method": "r²SCAN", "program": "dft", "energy_above_hull_meV_per_atom": 50, "magnetic_order": "none"}, "notes_on_the_results": {"notes": ["The bands have a gap of 6.19 eV, against a gap of 6.22 eV without spin–orbit coupling.", "Within 0.3 eV of their top, the valence bands have maxima at Γ (one valley) and at a point near k = (0.02, 0.28, 0) (2 valleys, 0.08 eV lower). Here k is in the reciprocal axes of the conventional cell. Valleys with a barrier of under 15 meV between them count as one.", "The values without an axis are for grains of all orientations side by side. In so low a symmetry the axes are the conductivity's principal ones, which are found anew at each doping and temperature. It can conduct under 5% as well along the third as it does at best, so the coefficient there is of little use.", "The highest power factor is sought among the dopings of 10¹⁷ to 10²¹ per cm³ that give the coefficient the carriers' own sign, and leave the Fermi level within 0.5 eV of the gap. At 600 and 900 K it is still rising at one of those limits."]}, "run_times": {"this_property": ["r²SCAN+SOC single point with band energies, 2 runs (18 atoms, 45 k-points): 23 s (bands at 51 k-points) and 60 s (bands at 204 k-points) on 16 vCPUs (AMD EPYC).", "BoltzTraP2, band interpolation and Boltzmann transport (18 atoms, 17 bands, 215 irreducible k-points): 7 s on 4 vCPUs (Intel Xeon).", "BoltzTraP2, band interpolation and search for valleys (18 atoms, 17 bands, 215 irreducible k-points): 3 s on 4 vCPUs (Intel Xeon).", "Together these used 23 vCPU-minutes."]}}